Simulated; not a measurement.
{"fragment": "Rh(cyclo[CCH2CH2CHCHCH2CH2CH])Cp", "formula": "RhC13H16", "abbreviations": {"Cp": "cyclopentadienyl, C5H5"}, "face": "Rh(100)", "about": "Part of a network of reactions for the thermal atomic layer deposition of Rh on itself. The slab was cut from the crystal at rev-vdW-DF2's lattice (a = 3.811 Å), and is 7.6 Å thick, with its lowest 60% of atoms held. In rev-vdW-DF2 its surface energy is 14% above that of the lowest face that was tried, (111). In rev-vdW-DF2's tests of this slab with Cl, CO and an adatom, a finer k-mesh than the energies' moved an energy of adsorption by up to 0.01 eV (0.6%), a wider cell (where the site was the same) by 0.007 eV (0.4%), and more held layers by 0.02 eV (1.1%), where the percentages are of those energies' mean size.", "method": "Plane-wave PAW DFT. rev-vdW-DF2 made the structures and vibrations, from starts that learned potentials proposed, and r²SCAN+rVV10, optB88-vdW and RPBE are single points on those structures. optB88-vdW is close kin to rev-vdW-DF2, so their agreement shows little, and RPBE has no dispersion, so it binds large fragments too weakly. A star marks what is adsorbed. Each fragment is alone in its cell on a clean face, where a film that grows is crowded and rough. Energies are electronic, with no zero-point energy unless they say so. The slab is Rh125, with its lowest 75 atoms held, in a cell of 1.82 nm² by 27.5 Å, with a dipole correction. Its k-mesh is 2×2 shifted for structures and 3×3 shifted for energies, which are extrapolated from a Gaussian smearing of 0.2 eV. Each energy had a search for lower electronic states. rev-vdW-DF2's also tested for a magnet, and the other methods have spin only where it found one. Free molecules and solids were relaxed in rev-vdW-DF2 too, in cells and meshes of their own, and each method has one cutoff for them and the slab. Atoms count as bonded within 1.22 times the sum of their covalent radii plus 0.1 Å, and hollows of different stacking aren't told apart. Wavenumbers are with the slab held still, so by the reduced mass the stretch of a bond to one of its atoms is too low, by up to about half where that atom is much the lighter.", "search": "The learned potential PET-MAD relaxed 112 starts, which were made by docking it at random sites. It then tried 96 changes to the lowest. Another learned potential relaxed 144 more starts. DFT relaxed 5 of the proposed structures. Its state came from none of those searches' starts, but from a second search or a saddle's descent.", "known_errors": ["Against 9 binding energies of H, O and small molecules on Ru, Rh and Ir, derived from measurements, the mean absolute error was 0.33 eV (29% of the mean size) in rev-vdW-DF2, 0.49 (43%) in r²SCAN+rVV10, 0.33 (29%) in optB88-vdW and 0.29 (25%) in RPBE. In rev-vdW-DF2, all of them were too strong. RPBE's error is mostly that of NH₃ and two alkanes, which it binds too weakly or not at all. In rev-vdW-DF2, 7 differences between them of over 0.2 eV (0.61 on average) were 25% off, and 100% had the right sign. So rev-vdW-DF2 missed our pass mark (0.2 eV and 25%, with differences under 50% off and 85% right in sign). Trends between faces are barely tested. No measured case had a halogen, a precursor or a large ligand, or was on Mo or a compound.", "In all 26 whole reactions that were checked against tabulated enthalpies (of metal halides, carbonyls and RuO₄), all four methods put the way from the gaseous precursor to the film too far uphill, by a mean 1.6 to 1.9 eV a molecule (47% to 57% of the mean size). Their spread doesn't show this error, and how it's shared among the steps is unknown.", "A random 75 early fragments were searched again, about three times as hard and from another seed. In rev-vdW-DF2 that found a state over 0.1 eV lower (3% of a mean formation energy) in 6 of them, by at most 0.8 eV. The larger ones among them had had about 50 to 65 starts on PET-MAD, where later ones have 112."], "first_starts_that_became_something_else_on_PET-MAD": {"Rh(cyclo[CCH2CH2CHCHCH2CH2CH])(cyclo[CCHCHCHCH])* + H*": 17, "Rh(cyclo[CCCH2CH2CHCHCH2CH2])(Cp)* + H*": 2, "Rh([CH]1[CH2][CH2][CH]2[CH][CH2][CH2][C]12)(Cp)*": 2, "RhH(cyclo[CCH2CH2CHCHCH2CH2CH])(cyclo[CCHCHCHCH])*": 1, "others": 5}, "formation_energy_eV": {"reaction": "Rh(solid) + 13 CH4(g) → Rh(cyclo[CCH2CH2CHCHCH2CH2CH])(Cp)* + 18 H2(g)", "rev-vdW-DF2": 10.42, "r²SCAN+rVV10": 11.45, "optB88-vdW": 10.52, "RPBE": 15.26, "range": "4.84 eV, 41% of their mean size (1.03 eV without RPBE)", "signs": "agree"}, "in_rev-vdW-DF2": {"bonded": "Rh to 4 Rh; C to 1 Rh (×7); H to 1 Rh", "bonds_to_the_slab_Å": {"Rh1–Rh(s)": [2.63, 2.65, 2.9, 2.97], "C2–Rh(s)": [2.23], "C4–Rh(s)": [2.1], "C6–Rh(s)": [2.18], "C8–Rh(s)": [2.13], "C10–Rh(s)": [2.19], "C12–Rh(s)": [2.04], "C13–Rh(s)": [2.13], "H17–Rh(s)": [1.95]}, "own_bonds_Å": {"C2–C4": 1.47, "C4–C6": 1.48, "Rh1–C8": 2.52, "C6–C8": 1.5, "C2–C10": 1.43, "C8–C10": 1.47, "Rh1–C12": 2.01, "C12–C13": 1.48, "C13–C15": 1.51, "C15–H17": 1.14, "C15–C18": 1.54, "Rh1–C21": 2.19, "C18–C21": 1.51, "Rh1–C23": 2.16, "C21–C23": 1.42, "C23–C25": 1.52, "C12–C28": 1.52, "C25–C28": 1.55}, "bader_charge_e": -0.23, "bader_charges_e": {"Rh1": 0.27, "C2": -0.09, "C4": -0.09, "C6": -0.11, "C8": -0.14, "C10": -0.08, "C12": -0.17, "C13": -0.1, "C15": 0.02, "C18": 0.06, "C21": -0.08, "C23": -0.1, "C25": 0.05, "C28": 0.04}, "work_function_eV": {"clean": 5.37, "with_it": 4.28}, "d_band_centre_of_the_bonded_atoms_when_clean_eV": -1.69, "largest_move_of_a_slab_atom_Å": 0.15, "wavenumbers_cm-1": "58 68 73 107 122 129 147 154 163 187 203 256 271 323 326 344 353 389 397 423 505 529 543 561 571 573 668 732 734 748 749 765 774 784 796 840 849 860 863 873 884 894 929 932 951 955 976 990 1020 1027 1039 1067 1087 1140 1165 1177 1189 1191 1194 1210 1248 1256 1275 1278 1287 1301 1307 1341 1348 1370 1415 1421 1432 1439 2410 2679 2889 2893 2906 2921 2948 2970 2972 2976 2986 3010 3028 3030 3081 3094", "poses_and_their_eV_above_it_on_the_structures_mesh": [["Rh to 4 Rh; C to 1 Rh (×7); H to 1 Rh", 0.0], ["Rh to 4 Rh; C to 1 Rh (×5); C to 2 Rh", 0.3], ["Rh to 4 Rh; C to 1 Rh (×5)", 0.35], ["Rh to 4 Rh; C to 1 Rh (×4); C to 2 Rh (×2)", 0.4], ["Rh to 4 Rh; C to 1 Rh (×5); C to 2 Rh; H to 1 Rh", 0.45]], "structure_Å": "Rh1 0.00 0.00 2.03; C2 4.77 -0.43 2.13; H3 5.78 -0.62 2.48; C4 4.20 0.92 2.05; H5 4.67 1.76 2.57; C6 2.72 0.78 2.03; H7 2.16 1.46 2.69; C8 2.42 -0.69 2.06; H9 1.62 -1.08 2.75; C10 3.71 -1.40 2.15; H11 3.80 -2.41 2.54; C12 -1.49 1.36 1.98; C13 -2.91 0.99 2.06; H14 -3.50 1.76 2.60; C15 -3.26 -0.40 2.54; H16 -4.35 -0.51 2.66; H17 -2.89 -1.20 1.81; C18 -2.55 -0.80 3.85; H19 -2.86 -1.82 4.10; H20 -2.92 -0.14 4.65; C21 -1.03 -0.74 3.82; H22 -0.54 -1.71 3.97; C23 -0.27 0.41 4.14; H24 0.72 0.25 4.58; C25 -0.88 1.79 4.32; H26 -0.25 2.41 4.97; H27 -1.87 1.70 4.80; C28 -1.04 2.47 2.93; H29 -1.78 3.29 2.96; H30 -0.08 2.90 2.61; Rh(s) 1.76 -1.30 0.13; Rh(s) 1.83 1.37 0.14; Rh(s) -0.94 -1.40 0.01; Rh(s) -0.96 1.43 0.02; Rh(s) 4.51 -1.36 0.12; Rh(s) 4.50 1.37 0.02; Rh(s) -3.60 1.35 0.07; Rh(s) -3.63 -1.37 0.01"}, "notes_on_the_results": {"doubts": ["It has a ring that lies on the slab, and holds its Rh by only one carbon, so it's well on the way to splitting."]}, "run_times": ["a search for a fragment's poses with the learned potential PET-MAD (155 atoms): 2,282 s on 16 vCPUs (AMD EPYC).", "relaxations with a learned potential, and not DFT (155 atoms): 49 s on one shared H100.", "rev-vdW-DF2 relaxation of a slab, 6 runs (125 to 155 atoms): 209 to 2,512 s each on 16 vCPUs (AMD EPYC, Intel Xeon).", "a run of the DFT code that needed more memory, 2 runs (125 to 155 atoms): 490 to 1,071 s each on 16 vCPUs (Intel Xeon).", "rev-vdW-DF2 single point on a slab, with a search for lower electronic states, 2 runs (125 to 155 atoms): 957 to 1,343 s each on 32 vCPUs (Intel Xeon).", "r²SCAN+rVV10 single point on a slab, with a search for lower electronic states, 2 runs (125 to 155 atoms): 551 to 560 s each on 16 vCPUs (AMD EPYC, Intel Xeon).", "optB88-vdW single point on a slab, with a search for lower electronic states, 2 runs (125 to 155 atoms): 224 to 245 s each on 16 vCPUs (AMD EPYC).", "RPBE single point on a slab, with a search for lower electronic states, 2 runs (125 to 155 atoms): 101 to 188 s each on 16 vCPUs (AMD EPYC).", "rev-vdW-DF2 single point on a slab, with a search for lower electronic states (125 atoms): 273 s on 16 vCPUs (Intel Xeon).", "rev-vdW-DF2 force constants of an adsorbate by finite differences in the DFT code, 5 runs (155 atoms): 1,647 to 6,701 s each on 16 vCPUs (AMD EPYC, Intel Xeon)."]}